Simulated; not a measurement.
{"formula": "LaZnBi2", "space_group": "I4/mmm", "property": "optical response and colour of a metal", "method": {"name": "r²SCAN+rVV10", "program": "dft", "known_error": "In our tests on 21 metals, its reflectance near 633 nm missed the measured one by 4 percentage points in the median, but by 19 to 28 in copper, TiN and AuAl₂, and in an earlier test by 38 in VN."}, "notes": ["The spectrum is that of independent particles, without local fields or spin–orbit coupling. The free electrons' damping isn't calculated, but taken as 0.1 eV. The transitions between bands are smeared by 0.1 eV, and their lifetimes, which would smooth peaks and dips, are left out.", "A reflectance is a flat surface's at normal incidence, and the colour is that of its mirror reflection in daylight. They and ε are means over polarisations. The film is free-standing and has that mean ε, and the sunlight is AM1.5G. The sphere is far smaller than the wavelength, and a value for a range is a mean over photon energy. The dip is the lowest clear local minimum from 390 to 750 nm, and its place is only rough.", "r²SCAN+rVV10 misplaces the f levels of La, so the transitions from or to them are unreliable.", "The lowest plasmon is taken as the first energy at which ε₁ rises through zero with an ε₂ under 2, or under 5 if that zero is sharp. The strongest peak of energy loss can lie far higher. Over 8 eV ε₁ often grazes zero, so the plasmon can be many eV wide, and another zero could have counted. Its energy hasn't been tested against measurement."], "values": {"unscreened_plasma_energy_of_free_electrons_eV": 4.37, "least_unscreened_plasma_energy_over_polarisations_eV": 1.61, "polarisation_of_plasmon_and_onset": "across c", "lowest_plasmon_eV": 12.56, "interband_onset_eV": null, "reflectance_percent": {"450 nm": 58, "550 nm": 58, "633 nm": 54, "650 nm": 54}, "permittivity_at_633_nm": {"ε1": 5.3, "ε2": 24}, "dip_in_reflectance": {"wavelength_nm": 650, "reflectance_percent": 54}, "interband_ε2": {"0.5 eV": 39, "0.75 eV": 27, "1 eV": 30, "1.25 eV": 29, "1.5 eV": 23, "2 eV": 24, "3 eV": 19, "5 eV": 6.1}, "colour_CIELAB": {"L*": 80, "a*": -2, "b*": -1, "C*": 3}, "sunlight_absorbed_by_an_opaque_piece_percent": 40, "daylight_through_a_10_nm_film_percent": 17, "width_of_hyperbolic_range_eV": 0.08, "absorption_of_a_small_sphere_in_water_um2_per_um3": {"400 to 700 nm": 11, "700 to 1350 nm": 4.5}, "mean_interband_ε2_from_800_to_2500_nm": 28}, "structure": {"cell": {"a": 4.729, "c": 19.843}, "sites": [["La", "4e", 0, 0, 0.1233], ["Zn", "4d", 0, 0.5, 0.25], ["Bi", "4c", 0, 0.5, 0], ["Bi", "4e", 0, 0, 0.3313]], "relaxed_in": "r²SCAN+rVV10", "starting_structure": "a guess, made by putting other elements into a structure that a learned potential had relaxed, and scaling its cell"}, "ground_state": {"method": "r²SCAN+rVV10", "program": "dft", "energy_above_hull_meV_per_atom": 86, "magnetic_order": "none"}, "notes_on_the_results": {"notes": ["The free electrons' plasma energy is 4.37 eV (5.2 across c and 1.6 along c). The plasmon is given for light polarised across c, where the crystal conducts best. That polarisation's ε₁ first rises through zero at 1.85 eV, but with an ε₂ of 23 that is too damped to count as a plasmon. The lowest zero that is sharp, or has little loss, is the plasmon at 12.56 eV.", "For light polarised across c, the ε₂ of the transitions between bands is already over 1 at 0.3 eV, the lowest energy that is looked at, so no onset is given. A clear window, in which it stays under 1 just above the plasmon, is looked for only where the plasmon lies under 5 eV.", "At 633 nm, depending on the polarisation, it reflects 55% across c and 52% along c, a contrast of 3 points.", "The absorption of a small sphere of it in water has no strong, clear peak between 0.5 and 5 eV, but rises to 83 μm² per μm³ by 5 eV. The sphere's plasmon needs ε₁ near −3.5 and a small ε₂.", "From 0.60 eV to 0.68 eV the crystal is hyperbolic: ε₁ is negative for one polarisation and positive for another, and in both larger in size than ε₂. The loss matters least at 0.66 eV, where ε is −43 + 39i across c and 24 + 22i along c. Its lower end is set by the positive ε₁, and just beyond it ε is 23 + 23i along c. Its upper end is set by the negative ε₁, and just beyond it ε is −36 + 38i across c."]}, "run_times": {"this_property": ["r²SCAN+rVV10 single point with independent-particle optics (8 atoms, 243 k-points, 140 bands, k·p interpolation between the k-points): 2.1 min on 4 vCPUs (Intel Xeon)."]}}